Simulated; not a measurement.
{"formula": "ScPdAs", "space_group": "P6_3mc", "property": "orbital make-up of the electronic states", "method": {"name": "r²SCAN, with Löwdin's projections of the states", "program": "our DFT code", "known_error": "In our tests on 61 crystals, our DFT code and VASP agreed within 0.05 eV on a centre and 1 point on a share nine times in ten, but another choice of orbitals often changes a share by 10 to 60% of itself, and typically moves a centre by 0.1 eV, or by 0.3 for an early metal's d and 0.7 for a metal's p."}, "notes": ["Our DFT code projects the states on free atoms' orbitals, made orthogonal by Löwdin's method, and our own script averages over energy, so counts and shares are approximate.", "A shell's centre is the mean energy of the middle 80% of its filled states, over all its element's atoms, and its marks are the means around their 10% and 90% points. Its count includes its share of the bonds, so a formally empty shell has one too.", "Energies are from the Fermi level, and states are counted down to −12 eV, or −17 for Sc 3d, As 4s and As 4p. A shell may have gaps between its marks, so its centre is a mean and needn't be a level. Weight in a distant band can pull a mark far out, and the centre too.", "Densities of states are of both spins, and are converged to about 5%, except beside narrow peaks and in dips. Those at the Fermi level are averaged over about 0.1 eV, so beside a steep edge they take in its tail.", "The rest of the states lies in shells that aren't named, such as most elements' outer s, or in no orbital, as between the atoms. Most metals' empty p shells aren't projected on, so their neighbours' counts and shares take in part of that weight.", "The d shell of Sc is wide enough to take in part of the neighbours' states, so its weight in the filled states and at the Fermi level can be too high."], "caution": "The crystal's structure or ground state is in some doubt; see the notes after the results.", "structure": {"cell": {"a": 4.222, "c": 6.891}, "sites": [["Sc", "2a", 0, 0, 0], ["Pd", "2b", "1/3", "2/3", 0.1886], ["As", "2b", "1/3", "2/3", 0.8007]], "relaxed_in": "r²SCAN", "starting_structure": "a calculated one, made by putting other elements into a structure from the Materials Project or the Crystallography Open Database and relaxing it with the learned potential PET-OMat"}, "values": {"filled_shells": {"Sc 3d": {"electrons_per_atom": 1.8, "centre_eV": -3.14, "lower_mark_eV": -7.4, "upper_mark_eV": -1.1}, "Pd 4d": {"electrons_per_atom": 9.2, "centre_eV": -4.13, "lower_mark_eV": -5.7, "upper_mark_eV": -2.2}, "As 4s": {"electrons_per_atom": 1.6, "centre_eV": -12.4, "lower_mark_eV": -12.8, "upper_mark_eV": -8.0}, "As 4p": {"electrons_per_atom": 4.0, "centre_eV": -4.34, "lower_mark_eV": -6.3, "upper_mark_eV": -1.6}}, "states_at_the_fermi_level_per_eV_per_atom": 0.029, "mean_states_per_eV_per_atom_in_ranges_from_the_fermi_level": {"−1.5 to 0 eV": 0.22, "−0.3 to 0 eV": 0.048, "0 to 0.3 eV": 0.19, "0 to 1.5 eV": 0.86}, "shares_at_the_fermi_level_percent": {"Sc 3d": 61, "As 4p": 21, "Pd 4d": 12, "As 4s": 2, "the rest": 4}, "states_at_the_fermi_level_per_eV_per_atom_of_its_element": {"Sc 3d": 0.052, "Pd 4d": 0.01, "As 4s": 0.001, "As 4p": 0.018}}, "ground_state": {"method": "r²SCAN", "program": "our DFT code", "energy_above_hull_meV_per_atom": 77, "magnetic_order": "none"}, "notes_on_the_results": {"notes": ["Within 1.5 eV of the Fermi level the density of states, per eV and atom and averaged over about 0.1 eV, is highest (2.05) at +0.75 eV. It stays above half of that from +0.63 to +0.88 eV. Within 1.5 eV of the Fermi level it is lowest (0.024) at −0.05 eV.", "The remaining notes are on the crystal's structure and ground state.", "The crystal lies 77 meV per atom above another structure of this formula, one from OQMD in space group Pnma.", "The ground state's bands, in r²SCAN, touch or overlap only slightly, and that functional can close a real gap."]}, "run_times": {"this_property": ["Our DFT code, r²SCAN single point with density of states (6 atoms, 500 k-points, 3,240-point k-mesh for the density of states): 93 s on 4 vCPUs (Intel Xeon)."]}}